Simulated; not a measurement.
{"formula": "Cs2UO2(P2O7)", "space_group": "Pmmn", "property": "point defect", "of": {"defect": "U vacancy"}, "method": {"name": "r²SCAN supercell at one k-point, searched from several starting structures in PBEsol, corrected for its size, and set against HSE06's band edges", "program": "VASP 6.6.1, with our DFT code for the band edges and the permittivity, and pydefect 0.10.1 for the correction"}, "notes": ["Charges from +2 to −6 were calculated, in a supercell of 112 atoms whose images lie 12.4 Å apart. There, at one mean-value k-point, away from Γ, VASP relaxed 44 defect structures with PBEsol, and then, with r²SCAN, the best at each charge that the defect held. A relaxation stops, often at its first step in the second functional, once it is predicted to gain under 4 meV more in the first or 8 meV in the second, and that gain is counted. One that runs out of steps may have up to 50 meV left. The size correction (after Kumagai and Oba) uses a static permittivity of 5.4 to 9.0 by axis.", "The band edges are HSE06's, by our DFT code, 4.4 eV apart. Aligned by the mean electrostatic potential, HSE06's valence-band top lies 0.84 eV below r²SCAN's, and its conduction-band bottom 0.99 eV above r²SCAN's, whose gap is 2.52 eV with the supercell's settings. These values leave out spin–orbit coupling, which narrows the ground state's gap by 0.21 eV. Unless it is said below, a deep level stays put while those edges move, so its depth changes by that edge's shift.", "Each charge's spin was chosen at a k-point that splits degenerate levels, and in PBEsol unless another came close there, so a higher one may be the true one. Only the nearest neighbours are listed, so longer bonds may be left out.", "The remaining notes are on the crystal's structure and ground state.", "Where empty 5f levels set the gap, that in r²SCAN can be far narrower than a hybrid functional's, and we haven't tested it against measurement.", "With spin–orbit coupling a gap in r²SCAN is usually too narrow, so it needn't be nearer the real one than the gap without."], "caution": "Some of these results are doubtful; see the notes after them.", "structure": {"origin_choice": 2, "cell": {"a": 12.691, "b": 12.835, "c": 6.192}, "sites": [["Cs", "4e", 0.25, 0.0737, 0.4832], ["Cs", "4f", 0.5719, 0.25, 0.4926], ["U", "4c", 0, 0, 0], ["P", "4e", 0.25, 0.6328, 0.9938], ["P", "4f", 0.1313, 0.25, 0.9879], ["O", "2a", 0.25, 0.25, 0.0862], ["O", "2b", 0.25, 0.75, 0.0909], ["O", "4e", 0.25, 0.6331, 0.754], ["O", "4f", 0.1325, 0.25, 0.7483], ["O", "8g", 0.0453, 0.0118, 0.7274], ["O", "8g", 0.0811, 0.1535, 0.0942], ["O", "8g", 0.1515, 0.5849, 0.1004]], "relaxed_in": "r²SCAN", "starting_structure": "a calculated one from the Materials Project"}, "values": {"stable_charges": null, "transition_levels": null, "formation_energy_with_fermi_level_at_valence_band_top_eV": null, "formation_energy_with_fermi_level_in_mid_gap_eV": null}, "ground_state": {"method": "r²SCAN", "program": "our DFT code", "energy_above_hull_meV_per_atom": 0, "magnetic_order": "none"}, "notes_on_the_results": {"notes": ["The defect's levels aren't settled, since at a charge of −4 and −6 a run didn't finish or didn't settle.", "The study goes on without counting those runs of the defect, so none of the numbers below is settled. That leaves no calculated state at a charge of −6, though one there may be stable. It may lie far lower, so any formation energy below may be far too high, and any charge beyond those that were calculated is a guess. As the Fermi level rises through the gap, the defect's charge goes from +1 to 0, then −1, then −2. (+1/0) lies 1.03 eV above the valence-band top and 3.32 eV below the conduction-band bottom. (0/−1) lies 1.23 eV above the valence-band top and 3.12 eV below the conduction-band bottom. (−1/−2) lies 1.91 eV above the valence-band top and 2.44 eV below the conduction-band bottom.", "At a charge of −2, with two unpaired electrons and 98% of the atoms' spin on two O, one O atom nearby moves 2.3 Å, into the empty site, and then has 1 O at 1.23 Å. At a charge of −1, with three unpaired electrons and 64% of the atoms' spin on two O, one O atom nearby moves 2.3 Å, into the empty site, and then has 1 O at 1.23 Å. At a charge of 0, one O atom nearby moves 1.8 Å, into the empty site, and then has 1 O at 1.23 Å, while one other O atom moves 1.5 Å. At a charge of +1, with one unpaired electron and 79% of the atoms' spin on four O, one O atom nearby moves 1.8 Å, into the empty site, and then has 1 O at 1.24 Å, while one other O atom moves 1.6 Å.", "Formation energy, not settled: 5.43 eV with the Fermi level in mid-gap (5.61 eV at the valence-band top and 1.08 eV at the conduction-band bottom), under the conditions of growth that favour the defect most, with a chemical potential, counted from the element at 0 K, of −10.79 eV for U, in equilibrium with O₂ gas at 1000 K and 1 bar and solid CsPO₃ from the Materials Project. Under the conditions that favour it least, it costs 4.56 eV more.", "At a charge of −1 the defect can capture an electron from the conduction-band bottom, which frees 2.44 eV. Its luminescence isn't settled, since its levels aren't, so these numbers are only for information. The atoms then move, by 3.2 amu^½ Å in mass-weighted distance, and give 0.51 eV to phonons, so the emission peaks at 1.93 eV. Of that relaxation, 0.34 eV is the correction for the cell's size, mostly for the ions' polarisation beyond it. The motion and its forces are only those within the cell. By the forces that set off that motion, the phonons' mean energy is 74 meV, and so the Huang–Rhys factor is 6.9. That makes the band 0.46 eV wide at half its height in the cold, and 0.48 eV at 300 K. The two states' parabolas cross 1.8 eV up, which is the classical barrier to capture without light. Any error in HSE06's gap passes into these energies.", "At a charge of −4 and −6 at least one starting structure didn't settle, or rearranged the whole cell, and is left out. At a charge of −4 or above, the vacancy's holes can bond the anions around it in many ways. So further starting structures brought those anions together, or moved one towards the empty site. The most promising new structures, if any, were also relaxed in r²SCAN, and count where it finds them clearly lower. A still lower one isn't ruled out. The spin isn't settled, since with one unpaired electron the charge of −1 lies only about 0.01 eV higher than with three. Much of the conduction-band bottom lies on U, whose 5f levels r²SCAN misplaces, so the defect's levels are less sure than usual.", "The remaining notes are on the crystal's structure and ground state.", "The ground state's band edges weren't searched for again with spin–orbit coupling, so its gap with that may be too wide."], "on_the_method": {"known_error": "This sort of defect wasn't checked systematically, but donors' levels deeper than 0.1 eV were 0.4 eV from measured ones on average, and anion vacancies' 0.6 eV; formation energies were 0.5 eV off for Schottky and Frenkel pairs, nearly all in halides, and a like calculation of neutral oxygen vacancies was 0.8 eV off."}}, "run_times": {"this_property": ["Our DFT code, r²SCAN single point (56 atoms, 12 k-points): 32 s on 4 vCPUs (AMD EPYC).", "Our DFT code, HSE06 single point with band energies (56 atoms, 6 k-points, bands at 1 k-point): 3.2 min on 32 vCPUs (AMD EPYC).", "Our DFT code, r²SCAN single point with band energies (56 atoms, 45 k-points, bands at 4 k-points): 20 s on 16 vCPUs (AMD EPYC).", "Our DFT code, r²SCAN DFPT Γ-point phonons, permittivity and Born charges with their ground state (56 atoms, 24 k-points, 96-point k-mesh for the field's response in a reduced basis): 73 min on 32 vCPUs (AMD EPYC).", "pydefect, finite-size charge corrections, 46 runs: 2 to 4 s each on 4 vCPUs (AMD EPYC), summing to 2.1 min.", "Its runs, timed or not, include those on the perfect crystal, and any on an element, but not those behind its hull of competing phases."]}}